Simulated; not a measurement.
{"formula": "CoSn(BO3)2", "space_group": "R-3", "property": "surface energy and band edges", "of": {"face": "(0 0 0 1)", "termination": "half a plane of Co, with BO3 at 1.27 Å beneath it as cut"}, "method": {"name": "r²SCAN+U (U = 2.3 eV on Co) on a slab, with HSE06 for the band edges that are marked so", "program": "dft", "known_error": "Magnets with a gap are untested, and on ten faces of other crystals ionisation energies were on average 0.8 eV too low in r²SCAN and 0.4 eV off in HSE06, and up to 1.7 and 1.1 too low. No slab in those tests had a U."}, "notes": ["The slab was started in the crystal's magnetic order, and no other was tried at the face.", "The band edges are the crystal's own, and leave out the face's states in the gap.", "The moments are sizes, for each element's outermost atoms, however deep those lie. Each is within a sphere whose radius is about 0.4 of its atom's shortest bond, so a change in that bond at the face changes the value by that alone.", "The cut leaves half of one plane on each side, and a face that ends in a whole plane can have very different values.", "The cut breaks 15.5 Co–O (2.13 Å) bonds per nm², for the two new faces together.", "In the slab's middle, the orbitals that have a U started from the crystal's own filling. Near its faces they went on from a thinner slab's, which had started from that too. The free atoms were slightly shaken. The outer ions' other fillings weren't searched, and one may lie lower.", "The slab is bare and stoichiometric. A learned potential (PET-OMat) chose its cut and starting positions, from which r²SCAN+U relaxed it, with its middle held. A reconstruction may have been missed.", "The values leave out spin–orbit coupling.", "The remaining notes are on the crystal's structure and ground state.", "In our tests on oxides, the gap in r²SCAN with a U missed measured ones by 0.5 eV on average, and was about as often too wide as too narrow.", "r²SCAN+U can choose the wrong magnetic order, or give one to a crystal that really has none."], "caution": "Some of these results are doubtful; see the notes after them.", "values": {"surface_energy_J_per_m2": 1.08, "ionisation_energy_eV": 5.85, "electron_affinity_eV": 2.23, "ionisation_energy_hse06_eV": 6.3, "electron_affinity_hse06_eV": 1.83, "gap_at_face_eV": 2.69, "empty_surface_states_below_conduction_bottom_eV": 0.93, "tensile_surface_stress_averaged_over_directions_N_per_m": -3.0, "outer_atoms_move_out_from_slab_middle_A": {"Co": -0.64}, "moment_within_spheres_of_topmost_atoms_μB": {"Co": 2.43}, "their_moment_within_spheres_in_the_crystal_μB": {"Co": 2.66}}, "structure": {"cell": {"a": 4.735, "c": 14.918}, "sites": [["Co", "3a", 0, 0, 0], ["Sn", "3b", 0, 0, 0.5], ["B", "6c", 0, 0, 0.2482], ["O", "18f", 0.0053, 0.2933, 0.2483]], "relaxed_in": "r²SCAN+U (U = 2.3 eV on Co)", "starting_structure": "a calculated one, made by putting other elements into a structure from the Materials Project or the Crystallography Open Database and relaxing it with the learned potential PET-OMat", "slab": {"atoms": 100, "thickness_A": 24.9, "surface_cell": {"a": 4.73, "b": 8.2, "gamma": 90.0}}}, "ground_state": {"method": "r²SCAN+U", "program": "dft", "energy_above_hull_meV_per_atom": 0, "magnetic_order": "ferromagnetic", "kind_of_order_is_decided_in_this_method": false}, "notes_on_the_results": {"notes": ["In HSE06 the crystal and the slab may have their open shells in different states, so its band edges are less sure.", "The remaining notes are on the crystal's structure and ground state.", "The magnetic order is undecided, since the lowest states are too close to rank with confidence."]}, "run_times": {"this_property": ["The learned potential PET-OMat, first guess at the structure, which DFT may not use (10 atoms): 12 s on 4 vCPUs (AMD EPYC).", "The learned potential PET-OMat, screening and relaxations of candidate slabs, 3 runs (at most 96 atoms): from 78 s (1 face) to 5.8 min (14 faces) on 16 vCPUs (AMD EPYC), summing to 9.2 min.", "r²SCAN+U relaxation in a fixed cell, 11 runs (spin-polarised, 6 steps): from 17 s (10 atoms, 140 k-points) to 3.1 min (100 atoms, 8 k-points, cell with vacuum) on 16 vCPUs (AMD EPYC), summing to 13 min.", "r²SCAN+U single point, 2 runs (10 atoms, spin-polarised): 13 s (135 k-points) and 16 s (140 k-points) on 4 vCPUs (AMD EPYC).", "r²SCAN+U single point, 13 runs (spin-polarised): from 9 s (20 atoms, 75 k-points) to 2.6 min (100 atoms, 15 k-points, cell with vacuum) on 16 vCPUs (AMD EPYC), summing to 9.2 min.", "r²SCAN+U single point with band energies, 4 runs (spin-polarised, cell with vacuum): from 1.7 min (50 atoms, 20 k-points, bands at 38 k-points) to 4.6 min (100 atoms, 15 k-points, bands at 29 k-points) on 16 vCPUs (AMD EPYC), summing to 10 min.", "r²SCAN+U single point with band energies, 2 runs (10 atoms, bands at 1 k-point, spin-polarised): 7 s (4×4×4 k-mesh) and 7 s (81 k-points) on 4 vCPUs (AMD EPYC).", "HSE06 single point (10 atoms, 4×4×4 k-mesh, spin-polarised): 13 s on 16 vCPUs (AMD EPYC).", "HSE06 single point, 4 runs (spin-polarised, cell with vacuum): from 21 min (30 atoms, 9 k-points) to 2.5 h (60 atoms, 6 k-points) on 16 vCPUs (AMD EPYC), summing to 4.0 h.", "HSE06 single point, with its SCF unconverged (60 atoms, 6 k-points, spin-polarised, cell with vacuum): 10 min on 16 vCPUs (AMD EPYC).", "Together these used 78 vCPU-hours.", "These runs were for 4 cuts of its faces together."]}}